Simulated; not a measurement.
{"step": "H in the O vacancy + H on a nearby anion → the vacancy + H₂, in a cell of charge +2", "site": "a vacancy of O", "place": "1.2 Å into the amorphous Hf₀.₅Zr₀.₅O₂ from interface 1, amorphous Hf₀.₅Zr₀.₅O₂ under amorphous SiO₂", "stack": "amorphous Hf₀.₅Zr₀.₅O₂ on amorphous SiO₂", "series": ["the reactions of one O vacancy (at O222, a vacancy of O) in a stack of amorphous Hf₀.₅Zr₀.₅O₂ on amorphous SiO₂, by the reagent", "H in the O vacancy + H on a nearby anion → the vacancy + H₂, in a cell of charge +2, at the vacancy that O222 leaves in a stack of amorphous HfO₂ on amorphous SiO₂, and in stacks of the same bonding, by the share of Zr among Hf and Zr"], "model": "The clean cell has 225 atoms and is 11.0 × 11.0 Å in the plane. It repeats 12 Å of amorphous Hf₀.₅Zr₀.₅O₂ and 12 Å of amorphous SiO₂, with no vacuum. The periodic stack has 12 Å of amorphous Hf₀.₅Zr₀.₅O₂ and 12 Å of amorphous SiO₂, with two abrupt interfaces and no hydrogen. Both glasses were melted and quenched together, with walls to keep their cations from mixing, on the learned potential NEP89, and then annealed on the learned potential PET-MAD, while a restraint kept the layers from polarising along the normal. This one was chosen from 12 that r²SCAN relaxed, by their energies, gaps, built-in fields and odd coordinations. It was made with Hf, of which Zr then replaced half. r²SCAN aged it by keeping whichever of 483 local disturbances lowered it, and relaxed its atoms and its period at a fixed area. It is one model of many possible local structures.", "method": "Plane-wave PAW DFT in our DFT code, with waves that fade out about a cutoff of 510 eV and end at 561, the one k-point (¼, ¼, ¼) and 0.01 eV of Gaussian smearing. A model of springs sketched routes for this step, with its possible partners and the sides from which they meet. A learned potential followed those, and proposed 4 routes. The meta-GGA r²SCAN took a single point at each one's top, and relaxed the ends of each, with all atoms free in a fixed lattice. It ran a climbing-image nudged elastic band of five inner images on 1 of them. That path dipped under an end, so it was run again from the dip. The screened hybrid HSE06 then relaxed that route's ends and band again. The values in the double range-separated hybrid HISS are single points on HSE06's structures. A charge's periodic images are removed by this study's own solution of Komsa and Pasquarello's model for layered dielectrics. A band edge is the bulk's in the same functional, lined up by the potential in its layer. Every functional's start, top and end were solved with a search for lower electronic states. This is one step at one site of one model, and another mechanism can be lower. The energies have no vibrations, tunnelling or temperature.", "known_errors": "Against 10 measured activation energies of H₂'s reaction with dangling bonds and of the H's loss, with zero-point terms, HSE06 was 0.35 eV off on average (16% of their size). That missed our marks, but beat predicting no change between like cases. The others' mean misses were: HISS 0.36 eV (17%), r²SCAN 0.39 eV (18%). At the Si and Ge of a channel, its barriers counted from H₂ in the gas were on average 0.33 eV too low (21%), and its energies to free an H atom 0.48 eV too high (18%). Some of the measured barriers count from H₂ dissolved in the oxide, which could move that first error by 0.1 eV (6%) either way. Those are all in Si, SiGe, SiC or SiO₂, and no other material's, passivant's or step's energy was checked. In 162 cases drawn at random, a wider search from another seed found a top over 0.1 eV lower in r²SCAN for 11, by up to 1.05 eV (65% of its barrier). In 124 cases, VASP's r²SCAN barrier on the same structures differed by 0.01 eV on average (0.9%).", "notes": ["In HSE06 and r²SCAN an atom over 5 Å away moves by over 0.4 Å between the ends, so the energies may include a change in the stack itself.", "The two paths differ in whether Zr33–O195 and Hf24–O77 change, so some of the functionals' spread may come from that."], "conventions": "The reaction energy is the end's less the start's. Each is this route's own local minimum, with the reactants or the products side by side, and their lowest form can lie well under it. Atoms keep their numbers in the clean stack, but for added ones and the site's own H, which follow those, and z runs across the layers. Each near atom is given in one periodic image, so a bond may cross the cell's edge. An IAO charge is an atom's charge in our DFT code's intrinsic atomic orbitals. This thin cell's gap is wider than the bulk's, so it can hold a carrier on atoms that it would leave in a thick layer.", "bonds_in_HSE06": {"broken": ["Zr3–O114", "Zr3–O210", "Hf6–O79", "Zr9–O64", "Zr9–O100", "Hf10–O220", "Hf20–O80", "Hf20–H226", "Hf24–O161", "Hf24–H226", "Zr33–O195", "Zr35–O120", "Hf36–O179", "Hf40–O50", "O162–H227"], "formed": ["Zr1–O79", "Zr3–O120", "Hf6–O80", "Zr9–O204", "Zr11–O69", "Zr25–O114", "Hf36–O162", "H226–H227"]}, "barrier_eV": {"HSE06": 1.25, "HISS": 1.44, "r²SCAN": 1.14}, "reverse_barrier_eV": {"HSE06": 1.15, "HISS": 1.21, "r²SCAN": 0.99}, "reaction_energy_eV": {"HSE06": 0.1, "HISS": 0.23, "r²SCAN": 0.16}, "agreement_of_the_functionals": {"spread_of_the_barrier": "0.30 eV, or 24% of HSE06's barrier", "all_give_the_reaction_energy_one_sign": true}, "paths": {"HSE06": {"distance_along_it_angstrom": [0.0, 1.58, 3.34, 5.24, 6.73, 8.82, 11.22], "uncorrected_energy_eV": [0.0, 0.23, 0.72, 1.0, 1.33, 0.48, 0.23], "lengths_angstrom": {"Zr1–O79": [2.97, 2.81, 2.29, 2.21, 2.2, 2.19, 2.18], "Zr3–O114": [2.16, 2.16, 2.43, 2.53, 2.38, 2.63, 3.26], "Zr3–O120": [3.1, 2.88, 2.24, 2.08, 2.09, 2.06, 2.03], "Zr3–O210": [2.24, 2.33, 2.87, 3.37, 3.55, 3.51, 3.52], "Hf6–O79": [2.16, 2.19, 2.78, 3.1, 3.18, 3.2, 3.26], "Hf6–O80": [2.99, 2.67, 2.22, 2.21, 2.25, 2.23, 2.26], "Zr9–O64": [2.64, 2.76, 3.04, 3.22, 3.24, 3.3, 3.49], "Zr9–O100": [2.52, 2.56, 2.66, 2.85, 2.96, 2.99, 3.27], "Zr9–O204": [3.14, 3.06, 2.92, 2.71, 2.61, 2.59, 2.5], "Hf10–O220": [2.22, 2.2, 2.32, 2.66, 2.84, 2.88, 3.07], "Zr11–O69": [3.24, 3.18, 3.04, 2.87, 2.62, 2.66, 2.37], "Hf20–O80": [2.18, 2.38, 3.02, 3.21, 3.32, 3.37, 3.45], "Hf20–H226": [1.99, 1.98, 2.03, 2.28, 3.37, 2.98, 3.03], "Hf24–O161": [2.37, 2.45, 3.22, 3.44, 3.55, 3.6, 3.62], "Hf24–H226": [1.99, 2.0, 1.96, 1.98, 2.21, 2.39, 2.45], "Zr25–O114": [3.04, 2.61, 2.35, 2.3, 2.28, 2.31, 2.23], "Zr33–O195": [2.19, 2.18, 2.26, 2.45, 2.82, 2.86, 2.87], "Zr35–O120": [2.13, 2.18, 2.5, 2.73, 2.71, 2.77, 2.92], "Hf36–O162": [3.72, 3.57, 3.28, 2.6, 2.4, 2.29, 2.28], "Hf36–O179": [2.22, 2.24, 2.45, 3.25, 3.44, 3.61, 3.56], "Hf40–O50": [2.04, 2.05, 2.08, 2.1, 2.21, 2.31, 3.23], "Hf40–H226": [3.5, 3.37, 3.02, 2.65, 2.26, 2.8, 3.12], "O162–H227": [0.97, 0.97, 0.97, 0.97, 1.18, 2.69, 2.72], "H226–H227": [2.35, 2.27, 2.38, 2.25, 1.06, 0.76, 0.76]}}, "r²SCAN": {"distance_along_it_angstrom": [0.0, 2.14, 4.43, 6.3, 8.48, 10.71, 11.13], "uncorrected_energy_eV": [0.0, 0.32, 0.84, 1.19, 0.37, 0.31, 0.27], "lengths_angstrom": {"Zr1–O79": [2.95, 2.66, 2.23, 2.21, 2.2, 2.18, 2.18], "Zr3–O114": [2.16, 2.21, 2.51, 2.34, 2.56, 3.19, 3.18], "Zr3–O120": [3.07, 2.68, 2.12, 2.11, 2.09, 2.04, 2.04], "Zr3–O210": [2.25, 2.39, 3.21, 3.55, 3.46, 3.47, 3.48], "Hf6–O79": [2.16, 2.23, 2.98, 3.17, 3.19, 3.25, 3.25], "Hf6–O80": [2.94, 2.4, 2.2, 2.24, 2.22, 2.25, 2.26], "Zr9–O64": [2.66, 2.87, 3.19, 3.23, 3.31, 3.49, 3.48], "Zr9–O100": [2.48, 2.59, 2.72, 2.89, 2.95, 3.2, 3.19], "Zr9–O204": [3.13, 2.97, 2.79, 2.64, 2.59, 2.53, 2.53], "Hf10–O220": [2.2, 2.21, 2.5, 2.73, 2.78, 2.98, 2.99], "Zr11–O69": [3.2, 3.07, 2.9, 2.57, 2.6, 2.38, 2.38], "Hf20–O80": [2.19, 2.65, 3.14, 3.3, 3.35, 3.45, 3.45], "Hf20–H226": [1.98, 2.0, 2.1, 3.36, 2.99, 3.0, 3.0], "Hf24–O77": [2.82, 2.6, 3.0, 3.28, 3.32, 3.39, 3.4], "Hf24–O161": [2.37, 2.47, 3.35, 3.56, 3.61, 3.64, 3.63], "Hf24–H226": [1.99, 2.0, 1.96, 2.19, 2.41, 2.44, 2.44], "Zr25–O114": [3.09, 2.48, 2.35, 2.29, 2.3, 2.24, 2.25], "Zr35–O120": [2.14, 2.24, 2.63, 2.63, 2.7, 2.86, 2.86], "Hf36–O162": [3.69, 3.43, 2.69, 2.41, 2.29, 2.28, 2.28], "Hf36–O179": [2.22, 2.29, 3.16, 3.42, 3.59, 3.59, 3.58], "Hf40–O50": [2.05, 2.05, 2.08, 2.2, 2.26, 3.13, 3.12], "Hf40–H226": [3.47, 3.24, 2.84, 2.26, 2.73, 3.37, 3.07], "O162–H227": [0.97, 0.97, 0.97, 1.17, 2.66, 2.55, 2.71], "H226–H227": [2.31, 2.26, 2.34, 1.08, 0.76, 0.75, 0.76]}}}, "hydrogen's_vibrations_in_r²SCAN": {"moving_atoms_with_all_others_held": ["H226", "H227"], "harmonic_modes_per_cm": {"start": [555, 965, 1101, 1301, 1368, 3509], "top": ["577i", 654, 832, 1264, 1535, 1713], "end": [318, 415, 452, 592, 780, 4196]}, "zero_point_energy_to_add_eV": {"barrier": {"H": -0.174, "D": -0.123}, "reverse_barrier": {"H": -0.047, "D": -0.033}, "reaction_energy": {"H": -0.127, "D": -0.09}}}, "rates": {"about": "Estimates as (kT/h) exp(−barrier/kT), with any zero-point term above, and with no entropy or tunnelling. They are for atoms that already lie as at that end, so the supply of a reactant isn't in them. A barrier under 0.15 eV has none, nor has a path with no top between its ends, or an end that is held or that lies over a dip. The isotope ratio is from the harmonic partition functions of the modes above. An error of 0.1 eV is a factor of 18 at 125 °C, and of 6 at 400 °C.", "forward at 125 °C": {"log10_per_second": {"HSE06": -0.7, "HISS": -3.1, "r²SCAN": 0.7}, "spread_in_decades": 3.8, "rate_over_that_with_D_for_every_moving_H": 4.6}, "forward at 400 °C": {"log10_per_second": {"HSE06": 5.1, "HISS": 3.7, "r²SCAN": 5.9}, "spread_in_decades": 2.2, "rate_over_that_with_D_for_every_moving_H": 2.6}, "reverse at 125 °C": {"log10_per_second": {"HSE06": -1.0, "HISS": -1.8, "r²SCAN": 1.0}, "spread_in_decades": 2.8, "rate_over_that_with_D_for_every_moving_H": 2.5}, "reverse at 400 °C": {"log10_per_second": {"HSE06": 4.9, "HISS": 4.4, "r²SCAN": 6.1}, "spread_in_decades": 1.7, "rate_over_that_with_D_for_every_moving_H": 2.1}}, "electrons_in_HSE06": {"gap of amorphous Hf₀.₅Zr₀.₅O₂, eV": 5.31, "start": {"iao_charges": {"H226": -0.24, "H227": 0.43, "Hf24": 1.51, "Hf40": 1.69, "Hf20": 1.5, "O162": -0.78}, "localised orbitals over the valence edge of amorphous Hf₀.₅Zr₀.₅O₂": [{"eV": -0.02, "spin": "both", "filling": 1.0, "largest_shares": {"H226": 0.42, "O80": 0.12, "O72": 0.07}}]}, "top": {"iao_charges": {"H226": -0.26, "H227": 0.27, "Hf24": 1.58, "Hf40": 1.64, "Hf20": 1.56, "O162": -0.81}, "localised orbitals over the valence edge of amorphous Hf₀.₅Zr₀.₅O₂": [{"eV": 5.34, "spin": "both", "filling": 0.0, "largest_shares": {"Hf40": 0.06, "Hf24": 0.05, "Hf20": 0.05, "H226": 0.04}}]}, "end": {"iao_charges": {"H226": -0.01, "H227": 0.07, "Hf24": 1.61, "Hf40": 1.68, "Hf20": 1.52, "O162": -0.85}}}, "ends_in_HSE06": {"start": [{"atom": "H226", "bonds_angstrom": {"Hf24": 1.987, "Hf20": 1.987}, "bond_angles_degrees": [103.8]}, {"atom": "H227", "bonds_angstrom": {"O162": 0.972}}, {"atom": "Hf24", "bonds_angstrom": {"H226": 1.987, "O72": 2.031, "O195": 2.044, "O80": 2.092, "O191": 2.167, "O162": 2.238, "O161": 2.37}}, {"atom": "Hf40", "bonds_angstrom": {"O46": 1.989, "O50": 2.044, "O114": 2.048, "O198": 2.174, "O209": 2.261, "O207": 2.479}}, {"atom": "Hf20", "bonds_angstrom": {"H226": 1.987, "O69": 2.158, "O106": 2.179, "O80": 2.18, "O91": 2.209, "O195": 2.23, "O109": 2.257, "O50": 2.381}}, {"atom": "O162", "bonds_angstrom": {"H227": 0.972, "Si154": 1.696, "Hf24": 2.238}, "bond_angles_degrees": [101.6, 108.0, 142.9]}], "end": [{"atom": "H226", "bonds_angstrom": {"H227": 0.757}}, {"atom": "H227", "bonds_angstrom": {"H226": 0.757, "Hf24": 2.427}, "bond_angles_degrees": [82.9]}, {"atom": "Hf24", "bonds_angstrom": {"O72": 1.947, "O191": 2.035, "O162": 2.05, "O80": 2.066, "O195": 2.113, "H227": 2.427}}, {"atom": "Hf40", "bonds_angstrom": {"O46": 1.958, "O207": 2.051, "O114": 2.057, "O209": 2.068, "O198": 2.086}}, {"atom": "Hf20", "bonds_angstrom": {"O50": 2.002, "O195": 2.091, "O91": 2.1, "O69": 2.125, "O106": 2.136, "O109": 2.161}}, {"atom": "O162", "bonds_angstrom": {"Si154": 1.669, "Hf24": 2.05, "Hf36": 2.281}, "bond_angles_degrees": [87.9, 128.6, 140.5]}]}, "near_atoms_in_HSE06_angstrom": {"start": {"H227": [0.97, -0.09, 0.86], "H226": [2.07, 0.55, -1.11], "O162": [0.59, -0.85, 0.4], "Hf24": [2.25, -1.42, -0.98], "O207": [-2.14, 1.39, 0.87], "Si154": [-0.64, -1.49, 1.37], "O114": [-1.28, 0.75, -1.48], "Hf40": [-0.75, 2.6, -0.79], "Hf36": [-2.95, -0.06, -0.4], "O197": [-0.32, -0.7, 2.72], "O72": [3.4, -0.68, 0.52], "O44": [-2.12, -1.31, 0.86], "O80": [0.98, -0.87, -2.54], "O46": [0.36, 3.0, 0.81], "O49": [2.0, 1.64, 2.25], "O50": [0.84, 2.63, -2.07], "O195": [3.49, -0.77, -2.47], "O191": [1.06, -3.22, -1.17], "O206": [-0.38, -3.04, 1.46], "O210": [-2.6, -1.51, -1.85], "Si125": [1.34, 3.12, 2.08], "Zr3": [-0.95, -0.65, -3.09], "Hf20": [2.14, 0.9, -3.07], "O198": [-1.97, 3.38, -2.42], "O209": [-2.31, 4.08, -0.08], "Si126": [4.71, -1.61, 0.47], "O109": [0.34, 0.77, -4.43], "Zr25": [-3.09, 1.92, -3.62], "O79": [-0.87, -2.65, -3.58], "O91": [4.09, 1.6, -2.31], "Hf6": [1.02, -3.7, -3.48], "O161": [4.14, -2.79, -0.52], "Hf10": [5.41, 0.07, -2.27], "O77": [3.1, -3.42, -2.85], "Zr1": [-3.65, -3.05, -2.62], "Hf34": [1.78, 4.27, -3.05], "O64": [-1.99, 3.06, -4.97], "O106": [2.86, -0.12, -4.85], "O69": [2.72, 2.71, -4.09], "O179": [-5.06, -0.75, -0.3], "O120": [-0.59, -1.57, -6.03], "Zr33": [3.78, -1.98, -4.27], "O100": [-4.27, 3.85, -3.56], "O220": [-5.07, 1.26, -4.07], "Zr35": [-1.68, -3.29, -5.42], "Zr11": [3.57, 3.28, -7.16], "Zr9": [-4.03, 4.36, -6.02], "O204": [5.22, 3.59, -8.51]}, "top, those over 0.1 Å from the start": {"H227": [0.0, 0.0, 0.0], "H226": [0.7, 0.69, -0.41], "O162": [-0.52, -1.06, 0.07], "Hf24": [1.42, -1.32, -0.96], "O207": [-1.82, 1.41, 0.57], "Si154": [-1.2, -1.52, 1.56], "O114": [-1.44, 0.73, -2.06], "Hf40": [-0.57, 2.52, -0.75], "Hf36": [-2.64, -0.18, -0.63], "O197": [-0.12, -1.12, 2.64], "O72": [2.6, -1.42, 0.58], "O44": [-2.56, -0.65, 1.47], "O80": [0.48, -1.58, -2.79], "O46": [0.61, 3.18, 0.69], "O50": [1.07, 2.55, -2.24], "O195": [2.88, -0.5, -2.14], "O191": [1.14, -3.31, -1.08], "O206": [-1.51, -3.08, 1.49], "O210": [-3.05, -1.94, -1.31], "Si125": [1.47, 3.15, 2.05], "Zr3": [-0.98, -0.69, -3.91], "Hf20": [2.28, 1.14, -3.35], "O198": [-1.8, 3.37, -2.25], "O209": [-1.98, 4.03, -0.03], "Si126": [4.17, -1.81, 0.67], "O109": [0.51, 0.77, -4.53], "Zr25": [-2.99, 1.79, -3.35], "O79": [-1.85, -2.53, -3.7], "Hf6": [1.13, -3.63, -3.45], "O161": [4.4, -3.11, -0.24], "Hf10": [5.08, -0.04, -1.83], "Zr1": [-3.71, -3.16, -2.7], "Hf34": [1.89, 4.35, -3.07], "O64": [-1.77, 2.75, -4.68], "O106": [3.0, -0.11, -4.87], "O69": [2.93, 2.82, -4.33], "O179": [-5.99, -0.57, 0.01], "O120": [-0.53, -1.39, -5.83], "Zr33": [3.87, -2.01, -4.3], "O100": [-4.02, 3.76, -3.33], "O220": [-4.97, 1.46, -4.05], "Zr35": [-1.98, -3.63, -5.37], "Zr11": [3.61, 3.31, -6.82], "Zr9": [-4.1, 4.41, -6.21], "O204": [5.37, 3.71, -8.2]}, "end, those over 0.1 Å from the start": {"H227": [1.65, 0.76, 0.15], "H226": [1.58, 1.04, -0.54], "O162": [-0.47, -0.93, -0.04], "Hf24": [1.3, -1.35, -0.99], "O207": [-2.11, 1.46, 0.95], "Si154": [-1.04, -1.51, 1.42], "O114": [-1.47, 1.1, -1.59], "Hf40": [-1.07, 2.68, -0.33], "Hf36": [-2.6, -0.26, -0.51], "O197": [-0.18, -0.81, 2.56], "O72": [2.49, -1.5, 0.54], "O44": [-2.58, -1.11, 1.31], "O80": [0.42, -1.65, -2.84], "O46": [0.43, 3.04, 0.88], "O50": [1.37, 2.5, -2.45], "O195": [2.81, -0.5, -2.19], "O191": [1.08, -3.37, -1.17], "O206": [-0.81, -3.08, 1.44], "O210": [-2.94, -1.88, -1.51], "Si125": [1.38, 3.09, 2.18], "Zr3": [-0.86, -0.83, -4.14], "Hf20": [2.39, 1.11, -3.46], "O198": [-1.79, 3.59, -2.06], "O209": [-2.45, 4.11, 0.24], "Si126": [4.06, -1.85, 0.67], "O109": [0.61, 0.7, -4.61], "Zr25": [-2.91, 1.8, -3.15], "O79": [-1.86, -2.59, -3.93], "O91": [4.2, 1.59, -2.52], "Hf6": [1.19, -3.67, -3.5], "O161": [4.34, -3.16, -0.24], "Hf10": [5.09, -0.09, -1.79], "O77": [3.21, -3.46, -2.88], "Zr1": [-3.66, -3.12, -2.83], "Hf34": [1.97, 4.3, -3.12], "O64": [-1.67, 2.68, -4.5], "O106": [3.14, -0.16, -5.0], "O69": [3.08, 2.79, -4.57], "O179": [-6.1, -0.6, 0.05], "O120": [-0.42, -1.42, -6.03], "Zr33": [3.93, -2.03, -4.34], "O100": [-4.06, 3.71, -3.17], "O220": [-4.78, 1.49, -4.17], "Zr35": [-2.01, -3.8, -5.5], "Zr11": [3.61, 3.3, -6.83], "Zr9": [-4.06, 4.39, -6.37], "O204": [5.43, 3.73, -8.24]}}, "run_times": ["r²SCAN relaxation in our DFT code (225 atoms): 88 s on 16 vCPUs (AMD EPYC).", "r²SCAN single point with a search for lower states in our DFT code, 4 runs (225 to 226 atoms): 170 to 898 s each on 16 vCPUs (AMD EPYC, Intel Xeon).", "sketches of the reaction's routes from a model of springs: 4 s on 2 vCPUs (AMD EPYC).", "searches for saddles and their ends with a learned potential, and not DFT (226 atoms): 28 s on one shared H100.", "r²SCAN single point in our DFT code, 4 runs (226 atoms): 56 to 94 s each on 16 vCPUs (AMD EPYC, Intel Xeon, Intel Xeon 6975P-C).", "r²SCAN relaxation of a reaction's end in our DFT code, 10 runs (226 atoms): 159 to 814 s each on 16 vCPUs (AMD EPYC, Intel Xeon).", "r²SCAN elastic band in our DFT code, 2 runs (226 atoms): 2,085 to 2,129 s each on 16 vCPUs (AMD EPYC, Intel Xeon 6975P-C).", "HSE06 relaxation in our DFT code (225 atoms): 561 s on 16 vCPUs (AMD EPYC).", "HSE06 single point with a search for lower states in our DFT code (225 atoms): 45 s on one H200.", "HSE06 relaxation of a reaction's end in our DFT code, 2 runs (226 atoms): 510 to 1,570 s each on 16 vCPUs (AMD EPYC, Intel Xeon).", "HSE06 elastic band in our DFT code (226 atoms): 157 s on one H100.", "HSE06 single point with a search for lower states in our DFT code, 3 runs (226 atoms): 44 to 45 s each on one H100.", "HISS single point with a search for lower states in our DFT code, 3 runs (226 atoms): 61 to 62 s each on one H100.", "HISS single point with a search for lower states in our DFT code (225 atoms): 69 s on one H200.", "r²SCAN displacements of hydrogen in our DFT code, 3 runs (226 atoms): 408 to 770 s each on 16 vCPUs (Intel Xeon)."]}